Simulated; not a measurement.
{"formula": "Sr4Mg3Al", "space_group": "P4/mmm", "property": "plasma frequency and Fermi velocity", "method": {"name": "r²SCAN", "program": "The DFT code and BoltzTraP2 26.3.1", "known_error": "In our tests on 28 metals, its plasma frequencies missed the measured ones by 13% in the median and were mostly too high, most of all in the magnets Fe and FeSn, at 1.7 and 2.6 times the measured."}, "notes": ["BoltzTraP2 interpolated the bands from 207 irreducible k-points. The sums over the Fermi surface are at 300 K, without spin–orbit coupling. The plasma frequency is Drude's, unscreened. All electrons are taken to have one mean free path λ, which isn't calculated. Correlations that make electrons heavier are left out."], "values": {"plasma_frequency_eV": 3.8, "rms_fermi_velocity_1e5_m_per_s": 5.1, "resistivity_times_mean_free_path_1e-16_ohm_m2": 19.1, "lowest_plasma_frequency_eV": 3.44, "highest_plasma_frequency_eV": 3.96, "resistivity_times_mean_free_path_along_best_axis_1e-16_ohm_m2": 17.5, "resistivity_times_mean_free_path_along_worst_axis_1e-16_ohm_m2": 23.4}, "structure": {"cell": {"a": 4.086, "c": 16.888}, "sites": [["Sr", "2g", 0, 0, 0.1294], ["Sr", "2g", 0, 0, 0.3877], ["Mg", "1c", 0.5, 0.5, 0], ["Mg", "2h", 0.5, 0.5, 0.258], ["Al", "1d", 0.5, 0.5, 0.5]], "relaxed_in": "r²SCAN", "starting_structure": "a calculated one from the Alexandria database"}, "ground_state": {"method": "r²SCAN", "program": "dft", "energy_above_hull_meV_per_atom": 62, "magnetic_order": "none"}, "notes_on_the_results": {"notes": ["The plasma frequency is 3.96 eV in the ab plane and 3.44 along c, with a root mean square of 3.80. On their own k-mesh, these sums have 0.75 states per eV and atom at the Fermi level.", "The resistivity times λ is 17.5 × 10⁻¹⁶ Ω m² in the ab plane and 23.4 along c, with a harmonic mean of 19.1."]}, "run_times": {"this_property": ["r²SCAN single point with band energies (8 atoms, 196 k-points, bands at 40 k-points): 17 s on 4 vCPUs (AMD EPYC).", "r²SCAN single point with band energies, 4 runs (8 atoms, 196 k-points): from 9 s (bands at 90 k-points) to 11 s (bands at 320 k-points) on 16 vCPUs (AMD EPYC), summing to 38 s.", "BoltzTraP2, band interpolation and Boltzmann transport, 3 runs (8 atoms, 8 bands): from 7 s (40 irreducible k-points) to 8 s (207 irreducible k-points) on 4 vCPUs (AMD EPYC), summing to 23 s.", "Together these used 13 vCPU-minutes."]}}